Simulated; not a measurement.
{"material": "amorphous Ta₅₉Ti₂₃Te₁₈ oxide", "family": "optical oxide films and glasses", "design": {"base": "Ta", "second": "Ti", "second_percent": 23, "third": "Te", "third_percent": 18, "fourth": null, "fourth_percent": 0}, "nominal_atomic_percent": {"O": 69.65, "Ta": 17.91, "Te": 5.46, "Ti": 6.98}, "method": "One cell of this glass, which learned potentials quenched from the melt and DFT then relaxed. One cell's values scatter about the glass's. Springs kept the hot anions from pairing. So fast a quench leaves more disorder than a real glass has, and the composition may really crystallise or unmix. VASP then calculated the cells in r²SCAN+rVV10 at one k-point, without spin. A cell counts as relaxed if no force is over 0.15 eV/Å. A learned potential proposes how the ions follow a strain or a field, and directions in which it slides are pinned. That can leave one cell's modulus a fifth too high. The moduli are Voigt's averages, an upper bound. Neighbours are counted within 1.32 times the cation's usual distance to its three nearest anions, and their means are over the cations. The mean bond length averages each kind of bond's median. The formation energy is from the elements' crystals and molecules, whose runs had their own cutoff and k-meshes, with no correction. The electrons' responses are plain r²SCAN's. The spectrum is of independent electrons on a finer mesh, with the empty bands raised by HSE06's shift. Tauc's line is fitted where α is 30,000 to 200,000 per cm, and no gap is given where it ends well below the cells' lowest transitions. The index is at 633 nm, from ε∞ in a finite field, with that spectrum's dispersion.", "check_against_measurements": {"summary": "Against measurements on dense films and bulk glasses of oxides and oxynitrides, this method's mean error, and its root-mean-square error in a change, were: density 1% low and 5% (45 cases); Young's modulus 18% low and 21% (29 cases); index 1% high and 3% (34 cases); dielectric constant κ 3% low and 37% (76 cases); Tauc gap 13% low and 23% (31 cases, and 1 with no value). Over amorphous materials of all sorts, they were 1% high and 2% for 50 bond lengths, and 1% high and 13% for 53 coordination numbers. No formation energy or thermal conductivity was compared.", "properties": {"density": {"bar": "met", "least_change_taken_as_resolved": "12%"}, "Young's modulus": {"bar": "missed, with an error in a change of 21% (23% among films), against a bar of 11% and 64% for predicting no change", "least_change_taken_as_resolved": "26%"}, "refractive index": {"bar": "missed, with an error in a change of 4.1% among films, against a bar of 3.5% and 19% for predicting no change", "least_change_taken_as_resolved": "7%"}, "dielectric constant κ": {"bar": "missed, with an error in a change of 37% (45% among films), against a bar of 15% and 90% for predicting no change", "least_change_taken_as_resolved": "57%"}, "Tauc gap": {"bar": "missed, with an error in a change of 23%, against a bar of 9% and 39% for predicting no change", "least_change_taken_as_resolved": "26%"}, "mean bond length": {"bar": "missed, with an error in a change of 2.7% among films, against a bar of 2% and 22% for predicting no change", "least_change_taken_as_resolved": "4%"}, "mean coordination number": {"bar": "missed, with an error in a change of 13% (15% among films), against a bar of 10% and 69% for predicting no change", "least_change_taken_as_resolved": "17%"}}}, "atoms_in_the_cell": {"O": 71, "Ta": 18, "Te": 6, "Ti": 7}, "density_g_per_cm3": 6.52, "youngs_modulus_gpa": 77.366, "mean_coordination": 5.419, "mean_bond_length_angstrom": 1.958, "formation_energy_ev_per_atom": -2.742, "bulk_modulus_gpa": 63.722, "shear_modulus_gpa": 29.81, "failures": [], "structure_from_the_learned_potential": {"cubic_cell_side_angstrom": 11.18, "positions_angstrom": {"O": [[5.028, 7.452, 0.95], [10.389, 7.373, 1.118], [4.024, 5.458, 6.848], [7.748, 7.97, 1.286], [4.825, 7.98, 6.079], [9.382, 9.362, 10.799], [4.397, 1.961, 3.111], [1.048, 2.363, 5.11], [4.978, 10.551, 4.235], [8.804, 6.649, 9.466], [11.047, 0.306, 4.027], [9.963, 6.665, 3.84], [0.767, 4.873, 1.066], [4.028, 8.338, 3.414], [4.088, 7.887, 8.466], [6.374, 3.629, 9.624], [8.958, 0.267, 5.455], [8.275, 1.367, 0.025], [4.598, 1.568, 7.152], [0.931, 10.039, 9.396], [7.466, 7.763, 6.429], [2.369, 7.055, 5.121], [3.243, 10.612, 2.066], [9.401, 9.536, 7.621], [3.638, 3.358, 5.394], [9.241, 3.729, 10.31], [3.189, 3.15, 0.221], [10.46, 2.76, 7.271], [10.903, 7.901, 8.673], [6.722, 10.122, 6.542], [10.893, 2.387, 0.754], [1.142, 3.321, 9.866], [1.636, 1.57, 2.405], [10.583, 1.205, 9.257], [9.384, 2.792, 5.142], [9.774, 6.492, 6.317], [10.761, 4.987, 8.324], [6.977, 1.018, 8.883], [2.143, 9.101, 7.367], [0.332, 10.03, 1.538], [2.466, 7.618, 1.594], [7.093, 5.717, 11.175], [4.722, 1.488, 10.003], [1.723, 9.329, 3.877], [4.873, 10.203, 8.068], [8.339, 4.393, 7.839], [6.28, 6.378, 8.373], [7.111, 8.838, 9.023], [6.72, 3.189, 3.692], [7.008, 6.644, 3.433], [5.621, 1.506, 1.067], [0.234, 0.042, 6.814], [2.708, 0.524, 8.638], [2.311, 3.793, 2.827], [7.115, 3.345, 0.973], [6.849, 1.646, 6.014], [1.491, 6.502, 7.264], [5.299, 4.971, 2.067], [1.777, 1.101, 10.99], [2.621, 0.42, 4.477], [0.169, 4.818, 5.528], [8.112, 4.983, 5.266], [9.417, 4.63, 1.908], [3.333, 3.472, 8.349], [0.066, 8.53, 5.866], [8.62, 8.806, 4.429], [1.012, 6.307, 3.323], [6.982, 0.45, 3.285], [8.994, 1.935, 2.741], [3.303, 9.389, 10.631], [5.545, 9.906, 1.375]], "Ta": [[9.057, 2.826, 1.15], [5.28, 0.193, 2.506], [7.379, 5.276, 9.277], [3.152, 9.865, 8.78], [6.59, 1.981, 10.536], [6.458, 6.478, 1.543], [1.24, 10.887, 2.898], [1.534, 3.109, 1.109], [8.196, 6.88, 4.88], [2.682, 2.389, 4.073], [9.572, 4.468, 6.384], [7.798, 1.796, 4.407], [3.817, 8.964, 1.193], [0.297, 6.658, 5.207], [10.744, 1.343, 5.637], [10.598, 3.101, 9.2], [3.039, 2.116, 9.686], [8.88, 8.471, 9.192]], "Te": [[0.723, 6.327, 8.953], [2.956, 6.639, 3.225], [4.687, 3.565, 6.978], [3.399, 9.716, 4.853], [0.168, 0.087, 10.626], [9.349, 8.907, 1.52]], "Ti": [[8.384, 9.723, 5.955], [5.705, 3.23, 2.209], [3.413, 7.068, 6.897], [6.069, 0.571, 7.385], [0.259, 9.474, 7.35], [5.863, 8.36, 7.564], [10.731, 5.836, 2.073]]}}, "structure_relaxed_by_dft": {"cubic_cell_side_angstrom": 11.185, "positions_angstrom": {"O": [[5.016, 7.443, 0.979], [10.408, 7.399, 1.118], [4.02, 5.445, 6.856], [7.77, 7.951, 1.277], [4.818, 7.97, 6.097], [9.357, 9.364, 10.808], [4.389, 1.961, 3.083], [1.059, 2.363, 5.118], [4.973, 10.579, 4.265], [8.81, 6.644, 9.476], [11.048, 0.32, 4.021], [9.968, 6.653, 3.834], [0.759, 4.893, 1.079], [4.014, 8.354, 3.45], [4.079, 7.874, 8.485], [6.381, 3.604, 9.606], [8.976, 0.276, 5.459], [8.301, 1.374, 0.006], [4.599, 1.573, 7.155], [0.923, 10.049, 9.408], [7.456, 7.755, 6.428], [2.369, 7.062, 5.129], [3.261, 10.637, 2.068], [9.402, 9.547, 7.623], [3.666, 3.339, 5.402], [9.227, 3.771, 10.306], [3.19, 3.151, 0.226], [10.484, 2.755, 7.256], [10.897, 7.891, 8.677], [6.729, 10.114, 6.533], [10.886, 2.427, 0.747], [1.14, 3.334, 9.871], [1.644, 1.589, 2.407], [10.604, 1.223, 9.256], [9.394, 2.787, 5.141], [9.768, 6.491, 6.31], [10.775, 4.995, 8.319], [6.977, 0.99, 8.875], [2.134, 9.082, 7.386], [0.372, 10.064, 1.509], [2.471, 7.637, 1.624], [7.056, 5.714, 11.16], [4.715, 1.486, 10.018], [1.732, 9.343, 3.885], [4.864, 10.2, 8.038], [8.367, 4.36, 7.839], [6.299, 6.358, 8.362], [7.106, 8.837, 9.017], [6.708, 3.186, 3.7], [7.006, 6.649, 3.435], [5.666, 1.473, 1.079], [0.244, 0.027, 6.817], [2.704, 0.523, 8.638], [2.302, 3.817, 2.834], [7.106, 3.358, 0.953], [6.863, 1.653, 6.023], [1.488, 6.494, 7.301], [5.298, 4.963, 2.073], [1.75, 1.106, 10.986], [2.629, 0.426, 4.467], [0.182, 4.816, 5.529], [8.124, 4.974, 5.243], [9.392, 4.665, 1.894], [3.35, 3.466, 8.347], [0.061, 8.514, 5.88], [8.65, 8.801, 4.438], [1.021, 6.362, 3.324], [7.006, 0.422, 3.314], [8.989, 1.963, 2.737], [3.329, 9.418, 10.638], [5.556, 9.889, 1.404]], "Ta": [[9.043, 2.851, 1.134], [5.288, 0.189, 2.526], [7.4, 5.258, 9.28], [3.153, 9.867, 8.783], [6.591, 1.962, 10.529], [6.46, 6.471, 1.545], [1.248, 10.9, 2.907], [1.528, 3.12, 1.105], [8.194, 6.883, 4.886], [2.682, 2.403, 4.071], [9.581, 4.465, 6.37], [7.803, 1.796, 4.402], [3.822, 8.979, 1.202], [0.305, 6.659, 5.204], [10.753, 1.346, 5.651], [10.593, 3.119, 9.189], [3.028, 2.113, 9.685], [8.881, 8.469, 9.191]], "Te": [[0.713, 6.327, 8.975], [2.961, 6.656, 3.236], [4.701, 3.554, 6.984], [3.402, 9.735, 4.869], [0.142, 0.093, 10.628], [9.344, 8.907, 1.511]], "Ti": [[8.399, 9.743, 5.952], [5.7, 3.226, 2.212], [3.404, 7.052, 6.92], [6.075, 0.56, 7.372], [0.258, 9.469, 7.362], [5.867, 8.351, 7.569], [10.72, 5.854, 2.078]]}}, "run_times": ["melt and quench on the learned potential PET-MAD-S 1.6 (with VASP's single points, to correct its pressure), 6 runs (99 to 102 atoms): 7,339 to 13,269 s each on 4 vCPUs (AMD EPYC).", "r²SCAN+rVV10 relaxation in VASP, 6 runs (99 to 102 atoms): 537 to 2,819 s each on 16 vCPUs (AMD EPYC, Intel Xeon).", "r²SCAN response to a field in VASP, 4 runs (99 to 102 atoms): 2,335 to 2,915 s each on 16 vCPUs (AMD EPYC).", "r²SCAN+rVV10 force constants in VASP, 4 runs (99 to 102 atoms): 581 to 961 s each on 16 vCPUs (AMD EPYC, Intel Xeon).", "r²SCAN+rVV10 elastic constants in VASP, 6 runs (99 to 102 atoms): 992 to 2,675 s each on 16 vCPUs (AMD EPYC, Intel Xeon).", "HSE06 levels in VASP, 4 runs (99 to 102 atoms): 225 to 335 s each on 16 vCPUs (AMD EPYC, Intel Xeon).", "r²SCAN optical spectrum in VASP, 4 runs (99 to 102 atoms): 540 to 941 s each on 16 vCPUs (AMD EPYC, Intel Xeon)."]}